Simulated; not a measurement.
{"formula": "C14H10BrN3O3S", "space_group": "P-1", "property": "Bader charges", "method": {"name": "r²SCAN+rVV10, with Bader's analysis of the density", "program": "our DFT code", "known_error": "In our tests on over 100 crystals, our DFT code's and VASP's mean charges of an element differed by 0.01 e in the median, and by about 0.3 e at most, in perchlorates, where our DFT code's match a calculation with all the electrons."}, "notes": ["Sites are numbered by element in the order of the structure's list, and are given only where an element's atoms differ by 0.05 e or more.", "A Bader charge is not an oxidation state: in a salt it's usually smaller, and in an alloy it also counts how the atoms share the space.", "Our own script averages the atoms' charges, and gives any maximum of the density on a bond between two like atoms of a non-metal or metalloid to those atoms."], "caution": "The crystal's structure or ground state is in some doubt; see the notes after the results.", "values": {"mean_charges_e": {"C": 0.19, "H": 0.18, "O": -0.73, "N": -0.75, "S": 0.04, "Br": -0.07}, "charges_of_unlike_sites_e": {"C1": 0.02, "C2": 0.02, "C3": -0.04, "C4": -0.12, "C5": 0.01, "C6": 0.0, "C7": -0.02, "C8": 1.49, "C9": 0.22, "C10": 0.01, "C11": 0.03, "C12": 0.71, "C13": 0.38, "C14": 0.0, "H1": 0.13, "H2": 0.07, "H3": 0.48, "H4": 0.07, "H5": 0.09, "H6": 0.09, "H7": 0.12, "H8": 0.11, "H9": 0.08, "H10": 0.51, "O1": -0.48, "O2": -1.21, "O3": -0.49, "N1": -1.3, "N2": 0.39, "N3": -1.34}, "mean_basin_volumes_Å3": {"C": 10.0, "H": 5.6, "O": 17.0, "N": 11.1, "S": 28.7, "Br": 36.6}}, "structure": {"cell": {"a": 6.963, "b": 8.798, "c": 11.883, "alpha": 86.94, "beta": 74.72, "gamma": 88.43}, "sites": [["C", "2i", 0.0393, 0.2671, 0.0506], ["C", "2i", 0.0511, 0.8842, 0.5934], ["C", "2i", 0.0567, 0.5284, 0.8183], ["C", "2i", 0.0964, 0.9631, 0.6806], ["C", "2i", 0.1083, 0.6432, 0.8812], ["C", "2i", 0.1427, 0.5013, 0.1724], ["C", "2i", 0.1998, 0.8024, 0.5185], ["C", "2i", 0.2158, 0.4389, 0.739], ["C", "2i", 0.2368, 0.2969, 0.045], ["C", "2i", 0.2884, 0.9616, 0.6945], ["C", "2i", 0.2914, 0.414, 0.1031], ["C", "2i", 0.311, 0.3671, 0.531], ["C", "2i", 0.3927, 0.7986, 0.5316], ["C", "2i", 0.4365, 0.8792, 0.6197], ["H", "2i", 0.003, 0.1752, 0.0031], ["H", "2i", 0.0985, 0.115, 0.4165], ["H", "2i", 0.0716, 0.4931, 0.611], ["H", "2i", 0.1652, 0.7393, 0.4505], ["H", "2i", 0.1829, 0.5938, 0.2179], ["H", "2i", 0.2633, 0.665, 0.8744], ["H", "2i", 0.3231, 0.0235, 0.7628], ["H", "2i", 0.4462, 0.436, 0.0957], ["H", "2i", 0.414, 0.1208, 0.3701], ["H", "2i", 0.4824, 0.2892, 0.6321], ["O", "2i", 0.346, 0.0876, 0.9352], ["O", "2i", 0.3574, 0.38, 0.7688], ["O", "2i", 0.4324, 0.7618, 0.0362], ["N", "2i", 0.1881, 0.4322, 0.6286], ["N", "2i", 0.3945, 0.2005, 0.976], ["N", "2i", 0.4618, 0.2811, 0.5505], ["S", "2i", 0.2649, 0.4056, 0.4014], ["Br", "2i", 0.1107, 0.9286, 0.2158]], "relaxed_in": "r²SCAN+rVV10", "starting_structure": "a measured one from the Crystallography Open Database"}, "ground_state": {"method": "r²SCAN+rVV10", "program": "our DFT code", "energy_above_hull_meV_per_atom": 354, "magnetic_order": "none"}, "notes_on_the_results": {"notes": ["The remaining notes are on the crystal's structure and ground state.", "In our tests on crystals of molecules, so narrow a gap in r²SCAN+rVV10 was typically 25 to 40% narrower than HSE06's, which may itself be too narrow."]}, "run_times": {"this_property": ["Our DFT code, r²SCAN+rVV10 single point with Bader charges (64 atoms, 72 k-points): 31 s on 16 vCPUs (AMD EPYC)."]}}